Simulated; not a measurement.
{"formula": "Sc2IBr2", "space_group": "C2/m", "property": "band gap", "method": {"name": "HSE06, without phonons or spin–orbit coupling, but for the values that name the coupling", "program": "dft", "known_error": "In our tests on 27 semiconductors to which it gave under 1 eV, HSE06 missed the measured gap by 0.2 eV on average."}, "notes": ["HSE06's band edges were sought on its k-mesh, at points where the ground state's bands lie at or near their edges, and where its own levels pointed to a narrower gap. So a place that symmetry doesn't fix is usually taken from those bands, and is only rough.", "The change that spin–orbit coupling makes to the gap is from HSE06 made self-consistent with it.", "Coordinates of k are in the reciprocal axes of the conventional cell."], "values": {"band_gap_eV": 0.96, "gap_type": "indirect", "valence_top_at": "Γ", "conduction_bottom_at": "near k = (0, 0.46, 0.5)", "least_direct_gap_eV": 1.18, "least_direct_gap_at": "near k = (0.22, 0, −0.25)", "band_gap_with_spin_orbit_eV": 0.95, "least_direct_gap_with_spin_orbit_eV": 1.18}, "structure": {"cell": {"a": 17.271, "b": 3.718, "c": 9.982, "beta": 110.74}, "sites": [["Sc", "4i", 0.081, 0, 0.2457], ["Sc", "4i", 0.4225, 0, 0.035], ["I", "4i", 0.0797, 0, 0.7336], ["Br", "4i", 0.1951, 0, 0.1251], ["Br", "4i", 0.353, 0, 0.5566]], "relaxed_in": "r²SCAN+rVV10", "starting_structure": "a calculated one from the Open Quantum Materials Database"}, "ground_state": {"method": "r²SCAN+rVV10", "program": "dft", "energy_above_hull_meV_per_atom": 12, "band_gap_eV": 0.55, "band_gap_with_spin_orbit_eV": 0.55, "magnetic_order": "none"}, "run_times": {"this_property": ["HSE06 single point with band energies, 2 runs (10 atoms): 12 s (15 k-points, bands at 2 k-points) and 56 s (60 k-points, bands at 6 k-points) on 16 vCPUs (Intel Xeon).", "HSE06+SOC single point with band energies (10 atoms, 15 k-points, bands at 2 k-points): 82 s on 16 vCPUs (Intel Xeon).", "Together these used 40 vCPU-minutes."]}}